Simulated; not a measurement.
{"property": "binding of a point defect to a dislocation", "host": "Si", "host_structure": "diamond-cubic", "dislocation": "perfect screw dislocation", "burgers_vector": "1/2⟨110⟩, 3.85 Å long", "line": "⟨110⟩", "form": "glide set, reconstructed with a double period, which in r²SCAN lies 0.08 eV/Å above the lowest form found", "defect": "Pt in place of Si", "series": ["Substitutes for Si, and its vacancy, at the perfect screw dislocation (glide set) in Si, by defect", "Pt in place of Si at the dislocations of Si, by dislocation", "Substitutional Pt at the perfect screw dislocation (glide set) in diamond-cubic elements, by host"], "definition": "The defect's energy in the perfect crystal less that at its best place found at the core, each over the same cell without it, so that a positive value means attraction. The defect is defined by the atoms added and removed, and may take any shape. The main value has the Fermi level at the middle of each method's own gap, and on each side the charge that HSE06 makes stable there, among those found. The cores' own bands keep their filling.", "cell": "A periodic cell of 576 atoms, 15.4 Å long along the line, has two straight dislocations of opposite sign. Each lies 19 Å from the nearest other, and the cell was strained to cancel its mean stress, except along the line. They were begun undissociated, and the cell is too small for widely split partials. One dislocation takes the defect.", "method": "Plane-wave PAW DFT in our DFT code, at 0 K, with no vibrations or spin–orbit coupling. Every run has a cutoff of 330 eV (the middle of its fade, and below the program's default for many elements) and Gaussian smearing of 0.01 eV. r²SCAN relaxed the structures, at its own lattice. The values in HSE06 and a dielectric-dependent r²SCAN hybrid (8.5% exact exchange, which is 1/ε∞ in r²SCAN) are single points on those. Each supercell's energy follows our DFT code's search for lower electronic states, magnetic ones included. The reference is a perfect supercell of 576 atoms with the same length along the line. Forces are under 0.02 eV/Å, at the k-point (¼, ¼, ¼). Charged cells have Kumagai and Oba's correction, with r²SCAN's static permittivity (a mean of 11.7), and the two cells are aligned by the potential at the atoms farthest from the cores. A charge counts only where our own test finds its carriers bound to the defect, and not spread through the cell or along a core. A carrier that only a hybrid's own relaxation would trap is missed.", "search": "At the core the learned potential PET-MAD made 63 relaxations, from unlike sites and from random leaps. At each charge of the main search another learned potential relaxed 43 starts. DFT relaxed 15 structures: the lowest of those and some sites picked for their strain or bonding, and at other charges its own lowest and some with a bond opened. The perfect crystal was searched likewise, with 5 in DFT.", "known_errors": "This kind of calculation missed its small check against measurements. In Si, r²SCAN binds neutral O 44% and neutral B 90% more strongly than measured, and neutral Au 53% more weakly, though measurements average over sites. A weaker check of sites, mostly against images of nitride alloys, passed with 9 of 10: in eight cases in GaN, AlN and diamond (four from one experiment) r²SCAN puts the solute on the observed side of the core, as its size alone would, and in GaN it picks the dislocation that gathers more Al, but not the one that gathers more Mg. Binding energies in other hosts, and the charge levels, are unchecked. In 15 repeats, a cell with 1.8 times the atoms changed r²SCAN's binding by 0.025 eV (3%) on average, and by up to 0.08 eV (20%) for a charged dopant in GaAs. In 5, a longer line changed it by 0.016 eV (1%) on average. In 29 random cases, two searches from different seeds, one twice as wide and neither with exchanges of atoms, gave main values within 0.05 eV in 25. For a vacancy and an interstitial in SiC they differed by 0.6 and 0.7 eV (19 and 66%). In 6 cases the energy at some charge differed by over 0.1 eV, so the other charges and the levels are less sure. On 67 bindings in 14 semiconductors, r²SCAN in VASP differed by 0.024 eV (2%) on average, and at most by 0.18 eV (43%), for Cu in InP. That leaves out five in which VASP ended in another spin state, and those in which it gave no value. In 58 tests of r²SCAN, PBEsol and RPBE on small cells, these settings gave forces within 0.5% of those at 600 eV with the default cores.", "charge": {"at_the_core": 0, "in_the_perfect_crystal": 0}, "binding_energy_eV": {"r²SCAN": 1.51, "HSE06": 1.65, "dielectric-dependent r²SCAN hybrid": 1.58}, "agreement": "All find attraction. They span 0.14 eV, or 9% of their mean size.", "by_charge": {"+2": {"r²SCAN at the core": "leaves holes in a band", "r²SCAN in the perfect crystal": "4 Si at 2.36 Å, 0.0 μB"}, "+1": {"r²SCAN at the core": "not calculated", "r²SCAN in the perfect crystal": "4 Si at 2.35–2.36 Å, 1.0 μB"}, "0": {"r²SCAN at the core": "4 Si at 2.35–2.39 Å, 0.0 μB", "r²SCAN in the perfect crystal": "4 Si at 2.33–2.34 Å, 0.0 μB", "binding_eV": {"r²SCAN": 1.51, "HSE06": 1.65}}, "−1": {"r²SCAN at the core": "4 Si at 2.34–2.39 Å, 1.0 μB, but not stable while the clean core is neutral, so the core itself may hold these carriers", "r²SCAN in the perfect crystal": "4 Si at 2.32–2.33 Å, 1.0 μB"}, "−2": {"r²SCAN at the core": "leaves electrons in a band", "r²SCAN in the perfect crystal": "4 Si at 2.31 Å, 0.0 μB, and metastable, as freeing carriers to a band gains 0.24 eV"}}, "charge_levels": {"about": "Transitions between the charges that count, in eV above the perfect crystal's valence edge, so with no shallow, hydrogen-like ones. HSE06 has only the charges that r²SCAN makes stable, or nearly so, in or near its gap, at the core or in the crystal. The core's are given only within the window in which the clean core stays neutral, as judged by the clean array's bands and by opening a bond to trap two carriers.", "r²SCAN": {"crystal's_gap": 0.77, "in_the_perfect_crystal": {"+1/0": 0.25, "0/−1": 0.66}, "window": [0.21, 0.57], "at_the_core": "none found", "binding_eV_with_the_Fermi_level_at_the_window's_ends": [1.47, 1.51]}, "HSE06": {"crystal's_gap": 1.15, "in_the_perfect_crystal": {"+2/+1": 0.07, "+1/0": 0.35, "0/−1": 0.88}, "window": [0.22, 0.95], "at_the_core": "none found", "binding_eV_with_the_Fermi_level_at_the_window's_ends": [1.51, 1.58]}}, "by_place": {"about": "r²SCAN's binding at each unlike place that it relaxed, with the charge 0 there and in the perfect crystal.", "columns": ["x from the core's middle (Å)", "y", "the clean site's volume (% over the crystal's)", "nearest atoms", "binding (eV)"], "rows": [[-2.7, -0.4, 4.8, "4 Si at 2.35–2.39 Å", 1.51], [0.6, -2.7, 4.9, "4 Si at 2.35–2.39 Å", 1.47], [2.6, 2.5, 1.9, "4 Si at 2.29–2.45 Å", 1.26], [0.8, -0.4, 4.7, "4 Si at 2.32–2.50 Å", 1.22], [0.6, -0.6, 4.5, "4 Si at 2.31–2.50 Å", 1.22], [-3.8, 0.5, -3.7, "4 Si at 2.33–2.37 Å", 1.09], [-9.3, -9.8, 0.1, "4 Si at 2.34 Å", 0.16, "between the dislocations"]]}, "structures_in_r²SCAN": {"about": "Of the main states. Atoms are given in Å from the guest, with z along the line, and at the core y normal to {111}. The crystal's nearest neighbours are 2.36 Å apart. A Löwdin charge depends on its basis, and suits only a comparison of the two places.", "clean_core": {"period_ang": 7.7, "in_7.70_ang_of_line": {"rings_of_3_4_5_or_7_atoms": {"5": 4, "7": 8}, "atoms_without_their_four_usual_neighbours": {}}, "shortest_and_longest_bonds_ang": {"Si–Si": [2.29, 2.52]}, "least_and_greatest_bond_angle_deg": [92, 126]}, "at_the_core": {"ang_from_the_core's_middle": 2.7, "clean_site's_Voronoi_volume_percent_over_the_crystal's": 4.8, "clean_site's_neighbours": {"Si": 4}, "electron's_potential_energy_at_the_clean_site_over_the_far_atoms'_eV": -0.12, "nearest_atoms": "4 Si at 2.35–2.39 Å", "ang_off_its_site": 0.13, "host_atoms_that_moved_over_0.3_bonds": 0, "Lowdin_charge_e": 0.31, "moment_added_to_the_cell_muB": 0.0, "atoms": ["Pt 0.00 0.00 0.00", "Si -1.17 0.65 1.93", "Si -1.17 0.94 -1.85", "Si 1.85 1.02 -1.10", "Si -0.06 -2.23 0.85", "Si 1.11 -2.96 -1.04", "Si 3.37 -0.11 0.38", "Si -1.25 3.05 1.60", "Si -0.19 0.08 -3.76", "Si -3.38 0.07 -1.72", "Si -0.01 -2.23 -3.15", "Si -2.24 -3.10 0.59", "Si 2.05 3.30 -0.69", "Si -3.43 0.00 2.09", "Si -0.23 0.00 4.03", "Si 3.35 -2.34 -0.48", "Si -1.27 3.26 -2.23", "Si 1.93 1.00 -3.57", "Si 0.94 3.88 1.38"]}, "in_the_perfect_crystal": {"nearest_atoms": "4 Si at 2.33–2.34 Å", "ang_off_its_site": 0.15, "host_atoms_that_moved_over_0.3_bonds": 0, "Lowdin_charge_e": 0.39, "moment_added_to_the_cell_muB": 0.0, "relaxation_volume_from_the_cell's_pressure_ang3": -2.2, "atoms": ["Pt 0.00 0.00 0.00", "Si -0.20 2.31 -0.24", "Si -2.23 -0.66 -0.21", "Si 1.21 -0.95 1.76", "Si 1.05 -0.81 -1.93", "Si -0.01 -0.05 3.64", "Si 2.10 3.04 -0.15", "Si -1.18 3.12 1.76", "Si -2.20 -3.07 -0.14", "Si -3.36 0.00 1.76", "Si 3.36 -0.06 1.83", "Si 3.29 -0.04 -2.02", "Si -0.05 -0.02 -3.90", "Si 1.08 -3.17 -2.02", "Si 1.13 -3.26 1.84", "Si -3.42 0.01 -2.10", "Si -1.22 3.19 -2.13"]}}, "run_times": ["r²SCAN relaxation of the host alone in the dipole's cell, with a search for lower electronic states, in our DFT code (576 atoms): 301 s on 32 vCPUs (AMD EPYC).", "a search of a defect's sites and shapes, with the learned potential PET-MAD, 2 runs (576 atoms): 260 to 291 s each on 16 vCPUs (AMD EPYC).", "r²SCAN relaxation of the defect in the dipole's cell, with a search for lower electronic states, in our DFT code, 15 runs (576 atoms): 33 to 95 s each on one H100.", "relaxations with a learned potential, and not DFT, 9 runs (576 atoms): 6 to 12 s each on one shared H100.", "HSE06 single point of the defect in the dipole's cell, with a search for lower electronic states, in our DFT code, 2 runs (576 atoms): 54 to 64 s each on one H100.", "HSE06 single point of the host alone in the dipole's cell, with a search for lower electronic states, in our DFT code (576 atoms): 44 s on one H200.", "r²SCAN relaxation of carriers that the clean core traps, in the dipole's cell, with a search for lower electronic states, in our DFT code, 2 runs (576 atoms): 362 to 719 s each on 32 vCPUs (AMD EPYC).", "dielectric-dependent r²SCAN hybrid single point of the defect in the dipole's cell, with a search for lower electronic states, in our DFT code (576 atoms): 66 s on one H100.", "dielectric-dependent r²SCAN hybrid single point of the host alone in the dipole's cell, with a search for lower electronic states, in our DFT code (576 atoms): 59 s on one H200.", "r²SCAN relaxation of the host alone in the perfect supercell, with a search for lower electronic states, in our DFT code (576 atoms): 321 s on 32 vCPUs (AMD EPYC).", "r²SCAN relaxation of the defect in the perfect supercell, with a search for lower electronic states, in our DFT code, 5 runs (576 atoms): 577 to 1,567 s each on 32 vCPUs (AMD EPYC).", "HSE06 single point of the defect in the perfect supercell, with a search for lower electronic states, in our DFT code, 5 runs (576 atoms): 54 to 64 s each on one H100.", "HSE06 single point of the host alone in the perfect supercell, with a search for lower electronic states, in our DFT code (576 atoms): 47 s on one H100.", "dielectric-dependent r²SCAN hybrid single point of the defect in the perfect supercell, with a search for lower electronic states, in our DFT code (576 atoms): 81 s on one H100.", "dielectric-dependent r²SCAN hybrid single point of the host alone in the perfect supercell, with a search for lower electronic states, in our DFT code (576 atoms): 56 s on one H200."]}